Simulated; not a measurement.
{"formula": "Yb2W2C3", "space_group": "C2/m", "property": "Bader charges", "method": {"name": "r²SCAN, with Bader's analysis of the density", "program": "our DFT code", "known_error": "In our tests on over 100 crystals, our DFT code's and VASP's mean charges of an element differed by 0.01 e in the median, and by about 0.3 e at most, in perchlorates, where our DFT code's match a calculation with all the electrons."}, "notes": ["A Bader charge is not an oxidation state: in a salt it's usually smaller, and in an alloy it also counts how the atoms share the space.", "Our own script averages the atoms' charges, and gives any maximum of the density on a bond between two like atoms of a non-metal or metalloid to those atoms.", "Electrons between the atoms, as in an electride, count as an atom's unless the density has a maximum there.", "The values leave out spin–orbit coupling.", "The remaining notes are on the crystal's structure and ground state.", "r²SCAN binds trivalent Yb too weakly, by about 0.6 eV for each Yb atom beyond its usual error, and divalent YbCl₂ by 0.4, in our tests against measurement. It also puts Yb's filled 4f levels too high, which narrows the gap of a compound of divalent Yb or closes it."], "caution": "The crystal's structure or ground state is in some doubt; see the notes after the results.", "values": {"mean_charges_e": {"Yb": 1.52, "W": 1.09, "C": -1.74}, "mean_basin_volumes_Å3": {"Yb": 14.7, "W": 16.5, "C": 13.4}}, "structure": {"cell": {"a": 11.174, "b": 3.397, "c": 5.654, "beta": 107.08}, "sites": [["Yb", "4i", 0.3884, 0, 0.6759], ["W", "4i", 0.1509, 0, 0.8736], ["C", "2a", 0, 0, 0], ["C", "4i", 0.2765, 0, 0.2397]], "relaxed_in": "r²SCAN", "starting_structure": "a guess, made by putting other elements into another crystal's structure, and relaxing or resizing it with learned potentials"}, "ground_state": {"method": "r²SCAN", "program": "our DFT code", "energy_above_hull_meV_per_atom": 0, "magnetic_order": "ferromagnetic", "kind_of_order_is_decided_in_this_method": false}, "notes_on_the_results": {"notes": ["The remaining notes are on the crystal's structure and ground state.", "The magnetic order is undecided, since the lowest states are too close to rank with confidence. DFT often gives a metal weak moments that the real one lacks, so this one's may not be real.", "Spin–orbit coupling takes the ground state's density of states at the Fermi level from 1.03 to 1.62 per eV per atom. So large a change may come from a sharp peak, and is then unreliable.", "Spin–orbit coupling takes the ground state's largest spin moment from 0.37 to 0.23 μB."]}, "run_times": {"this_property": ["Our DFT code, r²SCAN single point with Bader charges (7 atoms, 960 k-points, spin-polarised): 1.8 min on 16 vCPUs (Intel Xeon)."]}}